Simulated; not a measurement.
{"formula": "VPO4·H2O", "space_group": "C2/c", "property": "electric field gradients and quadrupole couplings", "method": {"name": "r²SCAN+U (U = 1 eV on V)", "program": "dft", "known_error": "In our tests on 74 crystals, none a known magnet or with a U, 83 quadrupole couplings lay typically 10% from the measured ones, but small ones can be far off, and in four salts with nearly degenerate d orbitals Fe's Mössbauer splittings were mostly 1.6 to 3 times too large."}, "notes": ["The gradients are for atoms at rest. Vzz is the tensor's principal value of largest size. A coupling is the size of eQVzz/h, for the isotope's tabulated quadrupole moment Q (Stone, IAEA, INDC(NDS)-0833, 2021). A site's number counts its element's sites in the structure's order.", "The gradients are those of the magnetic state, whose order, uneven filling of the orbitals or slight distortion can give a site a gradient or an asymmetry that the structure's symmetry forbids. Where it makes a site's atoms differ, the largest is given. An NQR line leaves out the hyperfine field of that order, which would split it.", "Our tests had no ²H. Where water or a CH₃, NH₃ or NH₄ group turns, a measured coupling is an average, and can be far smaller.", "The remaining notes are on the crystal's structure and ground state.", "In our tests on oxides, the gap in r²SCAN with a U missed measured ones by 0.5 eV on average, and was about as often too wide as too narrow.", "r²SCAN+U can choose the wrong magnetic order, or give one to a crystal that really has none."], "caution": "Some of these results are doubtful; see the notes after them.", "values": {"sites": {"V": {"Vzz_1e21_V_per_m2": 3.98, "asymmetry": 0.84, "Vzz_axis": "at 87° to its shortest bond (to O)", "isotope": "51V", "quadrupole_coupling_size_MHz": 5.0, "highest_NQR_line_MHz": 0.99}, "H": {"Vzz_1e21_V_per_m2": 2.53, "asymmetry": 0.07, "isotope": "2H", "quadrupole_coupling_size_MHz": 0.175, "highest_NQR_line_MHz": 0.134}, "P": {"Vzz_1e21_V_per_m2": -1.02, "asymmetry": 0.84}, "O1": {"Vzz_1e21_V_per_m2": 8.39, "asymmetry": 0.96, "isotope": "17O", "quadrupole_coupling_size_MHz": 5.19, "highest_NQR_line_MHz": 1.38}, "O2": {"Vzz_1e21_V_per_m2": 9.12, "asymmetry": 0.02, "isotope": "17O", "quadrupole_coupling_size_MHz": 5.65, "highest_NQR_line_MHz": 1.69}, "O3": {"Vzz_1e21_V_per_m2": 8.78, "asymmetry": 0.6, "isotope": "17O", "quadrupole_coupling_size_MHz": 5.43, "highest_NQR_line_MHz": 1.54}}}, "structure": {"cell": {"a": 6.667, "b": 7.869, "c": 7.363, "beta": 114.89}, "sites": [["V", "4c", 0.25, 0.25, 0], ["H", "8f", 0.0898, 0.0429, 0.7012], ["P", "4e", 0, 0.42, 0.25], ["O", "4e", 0, 0.8825, 0.25], ["O", "8f", 0.027, 0.3088, 0.0916], ["O", "8f", 0.2083, 0.4676, 0.8495]], "relaxed_in": "r²SCAN+U (U = 1 eV on V)", "starting_structure": "a guess, made by putting other elements into another crystal's structure, and relaxing or resizing it with learned potentials"}, "ground_state": {"method": "r²SCAN+U", "program": "dft", "energy_above_hull_meV_per_atom": 0, "magnetic_order": "ferromagnetic"}, "notes_on_the_results": {"notes": ["By Löwdin's projections, V's d orbitals hold 3.18 electrons, and dxy + dx²−y² − (dxz + dyz)/2 − dz² is +0.31, with z along the axis of Vzz. These counts move charge from anions to cations, so they compare only between sites with like neighbours, and to about 0.03 electron. A positive imbalance makes Vzz more positive, but uneven p orbitals, which aren't counted, often outweigh it.", "Where the asymmetry is near 1, Vzz's sign and axis say little.", "The remaining notes are on the crystal's structure and ground state.", "The electrons with a U may settle in several states, and this is the lowest that a search found in this cell."]}, "run_times": {"this_property": ["r²SCAN+U single point with electric field gradients (18 atoms, 288 k-points, spin-polarised): 32 s on 16 vCPUs (Intel Xeon).", "r²SCAN+U single point (18 atoms, 288 k-points, spin-polarised): 63 s on 16 vCPUs (Intel Xeon).", "Together these used 25 vCPU-minutes."]}}